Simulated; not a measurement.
{"formula": "Co3RhTe8", "space_group": "C2/m", "property": "magnetic ground state among collinear orders", "method": {"name": "r²SCAN+rVV10", "program": "dft", "known_error": "On metals of V to Ni other than oxides and halides in our tests, it told rightly whether a magnet has a net moment or is an antiferromagnet in 82 of 96, made strong magnets' net moments 14% too large on average, and gave moments to 13 of 22 that have no magnetic order. Its competing phases and elements may have used any of our builds. Put on one zero, their energies agreed within 0.13 meV per atom in nine of ten, but about one magnetic run in fifty ended in another state."}, "notes": ["The values leave out spin–orbit coupling."], "structure": {"cell": {"a": 11.036, "b": 7.579, "c": 8.584, "beta": 130.04}, "sites": [["Co", "2a", 0, 0, 0], ["Co", "4f", 0.25, 0.25, 0.5], ["Rh", "2b", 0, 0.5, 0], ["Te", "4i", 0.0482, 0, 0.3327], ["Te", "4i", 0.4495, 0, 0.6566], ["Te", "8j", 0.2083, 0.2422, 0.1724]], "relaxed_in": "r²SCAN+rVV10", "starting_structure": "a calculated one from the Alexandria database"}, "values": {"magnetic_order": "none", "kind_of_order_is_decided_in_this_method": true, "net_moment_μB_per_formula_unit": 0.0}, "ground_state": {"method": "r²SCAN+rVV10", "program": "dft", "energy_above_hull_meV_per_atom": 29}, "notes_on_the_results": {"notes": ["No lower state came from starting with parallel or opposed spins."]}}